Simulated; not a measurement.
{"formula": "Ti5CN4", "space_group": "R-3m", "property": "vacancy", "of": {"defect": "Ti vacancy", "site": ["Ti", "3a", 0, 0, 0], "charge": 0}, "method": {"name": "r²SCAN supercell, relaxed in a fixed cell", "program": "dft", "known_error": "In 25 pure metals the vacancy's energy was 0.3 eV from the measured one on average and up to 1.1 eV off; no alloy or metallic compound was checked, and of magnetic compounds only two oxides, whose O vacancies were 0.3 and 0.9 eV too high."}, "notes": ["It is in a supercell of 90 atoms that repeats every 9.0 Å.", "In the compound the chemical potential of Ti is at most its element's, and wherever it is lower, the vacancy costs less by as much.", "An element's sites are numbered in the order in which the structure lists them."], "values": {"formation_energy_with_its_atom_put_in_its_element_eV": 3.14, "the_same_with_no_atom_moved_eV": 3.96, "element_as": "ω-Ti (space group P6/mmm, lower in r²SCAN than its usual form)", "change_of_net_moment_muB": 0.0}, "structure": {"cell": {"a": 3.007, "c": 36.798}, "sites": [["Ti", "3a", 0, 0, 0], ["Ti", "6c", 0, 0, 0.1998], ["Ti", "6c", 0, 0, 0.3994], ["C", "3b", 0, 0, 0.5], ["N", "6c", 0, 0, 0.0988], ["N", "6c", 0, 0, 0.3001]], "relaxed_in": "r²SCAN", "starting_structure": "a calculated one from the Materials Project"}, "ground_state": {"method": "r²SCAN", "program": "dft", "energy_above_hull_meV_per_atom": 11, "magnetic_order": "none"}, "notes_on_the_results": {"notes": ["Of the sites that DFT relaxed, the cheapest is Ti1.", "Relaxing moves the nearest atoms: 6 N by 0.07 Å outwards.", "A learned potential (PET-OMat) gave DFT its first guesses, and found no other low minimum by pushing the atoms around this vacancy. Also relaxed: Ti3, 0.16 eV higher (its largest move is Ti's 0.08 Å). A further site was relaxed only with that potential, which puts Ti2 higher, though it can misrank them."]}, "run_times": {"this_property": ["The learned potential PET-OMat, relaxations of a supercell with a vacancy (89 atoms, 3 defect positions): 27 s on 16 vCPUs (AMD EPYC).", "r²SCAN relaxation in a fixed cell, 3 runs (18 k-points): from 27 s (89 atoms, 4 steps) to 2.2 min (89 atoms, 5 steps) on 16 vCPUs (AMD EPYC), summing to 3.2 min.", "r²SCAN single point, 7 runs: from 5 s (10 atoms, 162 k-points) to 6.2 min (89 atoms, 18 k-points, spin-polarised) on 4 vCPUs, summing to 14 min.", "r²SCAN single point (89 atoms, 18 k-points, spin-polarised): 5 s on one H100 GPU.", "r²SCAN single point, 2 runs (89 atoms, 192 k-points): 2.3 to 2.7 min each on 16 vCPUs.", "Together these used 3.2 vCPU-hours and 5 s of an H100.", "Its runs, timed or not, include those on the perfect crystal, but not any shared ones behind its element's energy."]}}